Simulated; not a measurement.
{"formula": "Y5ScPd6", "space_group": "Immm", "property": "plasma frequency and Fermi velocity", "method": {"name": "r²SCAN", "program": "The DFT code and BoltzTraP2 26.3.1", "known_error": "In our tests on 28 metals, its plasma frequencies missed the measured ones by 13% in the median and were mostly too high, most of all in the magnets Fe and FeSn, at 1.7 and 2.6 times the measured."}, "notes": ["BoltzTraP2 interpolated the bands from 2428 irreducible k-points. The sums over the Fermi surface are at 300 K, without spin–orbit coupling. The plasma frequency is Drude's, unscreened. All electrons are taken to have one mean free path λ, which isn't calculated. Correlations that make electrons heavier are left out."], "structure": {"cell": {"a": 4.894, "b": 6.941, "c": 14.726}, "sites": [["Y", "2a", 0, 0, 0], ["Y", "4i", 0, 0, 0.3344], ["Y", "4j", 0.5, 0, 0.1668], ["Sc", "2d", 0.5, 0, 0.5], ["Pd", "4h", 0, 0.2377, 0.5], ["Pd", "8l", 0, 0.2599, 0.1594]], "relaxed_in": "r²SCAN", "starting_structure": "a calculated one from the Alexandria database"}, "values": {"plasma_frequency_eV": 5.7, "rms_fermi_velocity_1e5_m_per_s": 6.71, "resistivity_times_mean_free_path_1e-16_ohm_m2": 10.6, "lowest_plasma_frequency_eV": 5.34, "highest_plasma_frequency_eV": 5.96, "resistivity_times_mean_free_path_along_best_axis_1e-16_ohm_m2": 9.69, "resistivity_times_mean_free_path_along_worst_axis_1e-16_ohm_m2": 11.8}, "ground_state": {"method": "r²SCAN", "program": "dft", "energy_above_hull_meV_per_atom": 39, "magnetic_order": "none"}, "notes_on_the_results": {"notes": ["The plasma frequency is 5.96 eV along b, 5.79 along a and 5.34 along c, with a root mean square of 5.70. On their own k-mesh, these sums have 0.58 states per eV and atom at the Fermi level.", "The resistivity times λ is 9.69 × 10⁻¹⁶ Ω m² along b, 10.4 along a and 11.8 along c, with a harmonic mean of 10.6."]}, "run_times": {"this_property": ["r²SCAN single point with band energies, 12 runs (12 atoms, 200 k-points): from 11 s (bands at 65 k-points) to 39 s (bands at 809 k-points) on 16 vCPUs (AMD EPYC), summing to 5.4 min.", "BoltzTraP2, band interpolation and Boltzmann transport, 5 runs (12 atoms, 7 bands): from 4 s (65 irreducible k-points) to 34 s (2,428 irreducible k-points) on 4 vCPUs (Intel Xeon), summing to 65 s.", "Together these used 91 vCPU-minutes."]}}